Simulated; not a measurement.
{"formula": "Ba2ZnGe2O7", "space_group": "P-42_1m", "property": "surface energy and band edges", "of": {"face": "(1 0 1)", "termination": "O (out of GeO), with Ba at 0.38 Å, 2 O at 1.29 Å, Ge (out of GeO) at 1.42 Å and ZnO at 1.89 Å beneath it as cut"}, "method": {"name": "r²SCAN on a slab, with HSE06 for the band edges that are marked so", "program": "dft", "known_error": "In our tests on ten faces, ionisation energies were on average 0.4 eV off in HSE06 and 0.8 in r²SCAN, and up to 1.1 and 1.7 too low (MgO), and seven faces' affinities 0.3 and 0.4 eV off on average, and up to 0.9 and 1.2; the surface energy is untested."}, "notes": ["The band edges are the crystal's own, and leave out the face's states in the gap.", "The cut isn't flat, but goes round some atoms.", "The cut breaks 16.7 Ba–O (2.67 to 3.00 Å) and 2.4 Zn–O (1.97 Å) bonds per nm², for the two new faces together.", "The slab is bare and stoichiometric. A learned potential (PET-OMat) chose its cut and starting positions, from which r²SCAN relaxed it, with its middle held. A reconstruction may have been missed.", "The remaining notes are on the crystal's structure and ground state.", "The gap in r²SCAN is typically 20 to 30% too narrow, by our tests."], "values": {"surface_energy_J_per_m2": 0.81, "ionisation_energy_eV": 5.75, "electron_affinity_eV": 1.97, "ionisation_energy_hse06_eV": 6.66, "electron_affinity_hse06_eV": 1.62, "gap_at_face_eV": 3.57, "filled_surface_states_above_valence_top_eV": 0.21, "tensile_surface_stress_averaged_over_directions_N_per_m": 0.1, "outer_atoms_move_out_from_slab_middle_A": {"O": -0.11}}, "structure": {"cell": {"a": 8.364, "c": 5.574}, "sites": [["Ba", "4e", 0.1652, 0.6652, 0.4924], ["Zn", "2a", 0, 0, 0], ["Ge", "4e", 0.3587, 0.8587, 0.0387], ["O", "2c", 0, 0.5, 0.8421], ["O", "4e", 0.3614, 0.8614, 0.7295], ["O", "8f", 0.0798, 0.183, 0.8134]], "relaxed_in": "r²SCAN", "starting_structure": "a calculated one from the Materials Project", "slab": {"atoms": 120, "thickness_A": 23.2, "surface_cell": {"a": 8.36, "b": 10.05, "gamma": 90.0}}}, "ground_state": {"method": "r²SCAN", "program": "dft", "energy_above_hull_meV_per_atom": 0, "magnetic_order": "none"}, "run_times": {"this_property": ["The learned potential PET-OMat, first guess at the structure, which DFT may not use (24 atoms): 10 s on 4 vCPUs (Intel Xeon).", "The learned potential PET-OMat, screening and relaxations of candidate slabs, 3 runs (at most 128 atoms): from 3.6 min (1 face) to 12 min (13 faces) on 16 vCPUs, summing to 20 min.", "r²SCAN relaxation in a fixed cell, 6 runs (cell with vacuum): from 40 s (48 atoms, 6 k-points, 8 steps) to 3.1 min (120 atoms, 4 k-points, 7 steps) on 16 vCPUs (AMD EPYC), summing to 7.9 min.", "r²SCAN single point, 9 runs (cell with vacuum): from 17 s (48 atoms, 6 k-points) to 85 s (120 atoms, 6 k-points) on 16 vCPUs (AMD EPYC), summing to 6.5 min.", "r²SCAN single point, 3 runs (24 atoms): from 22 s (36 k-points) to 32 s (40 k-points) on 4 vCPUs (AMD EPYC), summing to 85 s.", "r²SCAN single point with band energies, 3 runs (cell with vacuum): from 1.7 min (72 atoms, 8 k-points, bands at 18 k-points) to 3.9 min (120 atoms, 6 k-points, bands at 14 k-points) on 16 vCPUs (AMD EPYC), summing to 7.5 min.", "r²SCAN single point with band energies (24 atoms, 16 k-points, bands at 1 k-point): 14 s on 4 vCPUs (AMD EPYC).", "HSE06 single point (24 atoms, 16 k-points): 26 s on 16 vCPUs (AMD EPYC).", "HSE06 single point, 3 runs (cell with vacuum): from 1.8 min (48 atoms, 6 k-points) to 2.7 min (72 atoms, 4 k-points) on 16 vCPUs (AMD EPYC), summing to 6.3 min.", "r²SCAN single point (48 atoms, 6 k-points, cell with vacuum): 21 s on 16 vCPUs (AMD EPYC).", "Together these used 13 vCPU-hours.", "These runs were for 3 cuts of its faces together."]}}